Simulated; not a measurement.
{"formula": "Nb4ZnGeC2", "space_group": "P-6m2", "property": "electric field gradients and quadrupole couplings", "method": {"name": "r²SCAN", "program": "dft", "known_error": "In our tests on 74 crystals, 83 quadrupole couplings of various elements lay typically 10% from the measured ones, and within 25% four times in five, though small ones can be far off."}, "notes": ["The gradients are for atoms at rest. Vzz is the tensor's principal value of largest size. A coupling is the size of eQVzz/h, for the isotope's tabulated quadrupole moment Q (Stone, IAEA, INDC(NDS)-0833, 2021). A site's number counts its element's sites in the structure's order."], "caution": "Some of these results are doubtful; see the notes after them.", "values": {"sites": {"Nb1": {"Vzz_1e21_V_per_m2": 0.57, "asymmetry": 0.0, "Vzz_axis": "along c", "isotope": "93Nb", "quadrupole_coupling_size_MHz": 4.4, "highest_NQR_line_MHz": 0.734}, "Nb2": {"Vzz_1e21_V_per_m2": 3.13, "asymmetry": 0.0, "Vzz_axis": "along c", "isotope": "93Nb", "quadrupole_coupling_size_MHz": 24.2, "highest_NQR_line_MHz": 4.04}, "Zn": {"Vzz_1e21_V_per_m2": -8.06, "asymmetry": 0.0, "isotope": "67Zn", "quadrupole_coupling_size_MHz": 23.8, "highest_NQR_line_MHz": 7.13}, "Ge": {"Vzz_1e21_V_per_m2": -14.2, "asymmetry": 0.0, "isotope": "73Ge", "quadrupole_coupling_size_MHz": 67.5, "highest_NQR_line_MHz": 11.2}, "C": {"Vzz_1e21_V_per_m2": 0.01}}}, "structure": {"cell": {"a": 3.203, "c": 13.024}, "sites": [["Nb", "2g", 0, 0, 0.3477], ["Nb", "2h", "1/3", "2/3", 0.1666], ["Zn", "1a", 0, 0, 0], ["Ge", "1d", "1/3", "2/3", 0.5], ["C", "2i", "2/3", "1/3", 0.2544]], "relaxed_in": "r²SCAN", "starting_structure": "a calculated one from the Open Quantum Materials Database"}, "ground_state": {"method": "r²SCAN", "program": "dft", "energy_above_hull_meV_per_atom": 82, "magnetic_order": "none"}, "notes_on_the_results": {"notes": ["By Löwdin's projections, Nb1's d orbitals hold 4.19 electrons, and dxy + dx²−y² − (dxz + dyz)/2 − dz² is −0.03, with z along the axis of Vzz; Nb2's d orbitals hold 4.28 electrons, and dxy + dx²−y² − (dxz + dyz)/2 − dz² is −0.09, with z along the axis of Vzz. These counts move charge from anions to cations, so they compare only between sites with like neighbours, and to about 0.03 electron. A positive imbalance makes Vzz more positive, but uneven p orbitals, which aren't counted, often outweigh it.", "At Zn, Ge and C, a coarser mesh of k-points may change the gradient by up to a quarter, or by 0.04 × 10²¹ V/m² where it is small.", "At C the asymmetry comes out as 0.00. Only Vzz is given as a value, and it shows only that the gradient is near zero, since in a metal so small a one may be mostly the k-mesh's noise."]}, "run_times": {"this_property": ["r²SCAN single point with electric field gradients (8 atoms, 4,375 k-points): 26 s on 16 vCPUs (Intel Xeon).", "r²SCAN single point with electric field gradients (8 atoms, 2,000 k-points): 52 s on 4 vCPUs (AMD EPYC).", "r²SCAN single point (8 atoms, 900 k-points): 42 s on 4 vCPUs (Intel Xeon).", "Together these used 13 vCPU-minutes."]}}